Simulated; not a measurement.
{"formula": "Ni2Rh4Cu3", "space_group": "C2/m", "property": "relaxed structure and formation energy", "method": {"name": "r²SCAN", "program": "dft", "known_error": "On magnetic metals in our tests, it missed measured formation enthalpies by 0.08 eV per atom and volumes by 2% on average. Its competing phases and elements may have used any of our builds. Put on one zero, their energies agreed within 0.13 meV per atom in nine of ten, but about one magnetic run in fifty ended in another state."}, "notes": ["A learned potential took the relaxation's first steps, and DFT finished it. No distortion of lower symmetry was looked for, except any that an order of spins or orbitals brings, so the crystal may be unstable against one.", "The hull is built from a list of measured and predicted phases of these elements, in the same method. Most of those were relaxed by a learned potential and then loosely by DFT, which in a few left the potential's cell as it was.", "In our tests the cohesive energies of 22 transition metals missed by 0.4 eV per atom on average, and a compound carries its elements' errors in proportion.", "The states at the Fermi level are averaged over about 0.1 eV.", "A label such as Rh1 counts that element's sites, in the structure's order.", "The formation energy is relative to ferromagnetic fcc Ni, fcc Rh and fcc Cu.", "Our list of phases has no other structure of this formula, so none was compared.", "The calculation leaves out spin–orbit coupling, which is strong on Rh, and can change or remove the moments, and with them the order and any gap.", "r²SCAN can give a metal moments that are too large, or that the real one lacks, and can choose the wrong order."], "structure": {"cell": {"a": 11.189, "b": 3.703, "c": 5.747, "beta": 108.81}, "sites": [["Ni", "4i", 0.3277, 0, 0.0036], ["Rh", "4i", 0.2219, 0, 0.3267], ["Rh", "4i", 0.4484, 0, 0.6763], ["Cu", "2a", 0, 0, 0], ["Cu", "4i", 0.1109, 0, 0.6717]], "relaxed_in": "r²SCAN", "before_relaxation": {"source": "a calculated one from the Alexandria database", "space_group": "C2/m", "cell": {"a": 11.274, "b": 3.737, "c": 5.805, "beta": 108.61}, "sites": [["Ni", "4i", 0.3299, 0, 0.0026], ["Rh", "4i", 0.2226, 0, 0.3278], ["Rh", "4i", 0.4475, 0, 0.6756], ["Cu", "2a", 0, 0, 0], ["Cu", "4i", 0.111, 0, 0.674]]}}, "values": {"formation_energy_eV_per_atom": 0.066, "energy_above_hull_meV_per_atom": 66, "cohesive_energy_eV_per_atom": 4.68, "band_gap_eV": 0.0, "states_at_fermi_level_per_eV_per_atom": 0.88, "unenhanced_sommerfeld_coefficient_mJ_per_K2_per_mol_of_atoms": 2.08, "density_g_per_cm3": 10.6, "volume_Å3_per_atom": 12.52, "magnetic_order": "ferromagnetic", "kind_of_order_is_decided_in_this_method": true, "net_moment_μB_per_formula_unit": 5.48, "dimensions_of_bonding": 3, "is_polar": false, "nearest_neighbours_Å": {"Ni–Rh": 2.5, "Ni–Cu": 2.56, "Rh–Cu": 2.56}, "neighbours": {"Ni": "5 Rh at 2.50 to 2.64 Å, 2 Ni at 2.53 Å and 5 Cu (3 at 2.56 and 2 at 2.68 Å) [cuboctahedron]", "Rh1": "3 Ni (1 at 2.50 and 2 at 2.58 Å), 4 Cu (1 at 2.59, 2 at 2.63 and 1 at 2.66 Å) and 5 Rh (2 at 2.64, 2 at 2.65 and 1 at 2.68 Å) [cuboctahedron]", "Rh2": "6 Cu (2 at 2.56, 2 at 2.60 and 2 at 2.65 Å), 2 Ni at 2.59 and 2.64 Å and 4 Rh (1 at 2.64, 2 at 2.65 and 1 at 2.68 Å) [cuboctahedron]", "Cu1": "6 Rh (4 at 2.56 and 2 at 2.59 Å), 2 Cu at 2.57 Å and 4 Ni at 2.68 Å [cuboctahedron]", "Cu2": "3 Ni at 2.56 Å, 2 Cu at 2.57 and 2.63 Å and 7 Rh at 2.60 to 2.66 Å [cuboctahedron]"}, "lowest_mixture_of_other_formulas": [{"formula": "Rh", "share_of_atoms": 0.389}, {"formula": "Cu", "share_of_atoms": 0.333}, {"formula": "Ni4Rh", "space_group": "I4/m", "share_of_atoms": 0.278, "formation_energy_eV_per_atom": -0.002, "structure_is_from": "Alexandria"}], "energy_above_that_mixture_meV_per_atom": 66}, "run_times": {"relaxation_and_ground_state": ["The learned potential PET-OMat, first guess at the structure, which DFT may not use (9 atoms): 13 s on 4 vCPUs (AMD EPYC).", "r²SCAN single point, 2 runs (9 atoms): 19 s (80 k-points, spin-polarised) and 28 s (432 k-points, light settings) on 4 vCPUs (Intel Xeon).", "r²SCAN single point, 37 runs (spin-polarised): from 8 s (9 atoms, 432 k-points, light settings) to 3.0 min (36 atoms, 108 k-points, light settings) on 16 vCPUs, summing to 29 min.", "r²SCAN relaxation, 2 runs (spin-polarised, 5 steps): 16 s (9 atoms, 360 k-points) and 30 s (18 atoms, 180 k-points) on 16 vCPUs (AMD EPYC).", "r²SCAN single point (18 atoms, 216 k-points, spin-polarised, light settings): 3.0 min on 16 vCPUs (Intel Xeon).", "r²SCAN single point with band energies, 2 runs (9 atoms, 900 k-points, bands at 241 k-points, spin-polarised): 28 to 35 s each on 16 vCPUs (AMD EPYC).", "Together these used 9.1 vCPU-hours."]}}